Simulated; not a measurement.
{"formula": "Ti2Ir2BiAs", "space_group": "Pm", "property": "relaxed structure and formation energy", "method": {"name": "r²SCAN", "program": "dft", "known_error": "On compounds other than oxides and halides in our tests, it missed measured formation enthalpies by 0.06 eV per atom and volumes by 1.6% on average. Its competing phases and elements may have used any of our builds. Put on one zero, their energies agreed within 0.13 meV per atom in nine of ten, but about one magnetic run in fifty ended in another state."}, "notes": ["A learned potential took the relaxation's first steps, and DFT finished it. No distortion of lower symmetry was looked for, except any that an order of spins or orbitals brings, so the crystal may be unstable against one.", "The values with spin–orbit coupling rest on a further run, with no atom moved. All the others leave it out. In our tests on four compounds of Pb, formation energies lay 0.12 eV per atom below measured enthalpies on average without the coupling, and 0.03 below with it.", "The hull is built from a list of measured and predicted phases of these elements, in the same method. Most of those were relaxed by a learned potential and then loosely by DFT, which in a few left the potential's cell as it was.", "In our tests the cohesive energies of 22 transition metals missed by 0.4 eV per atom on average, and a compound carries its elements' errors in proportion.", "Without spin–orbit coupling, which lowers free atoms of Tl, Pb, Bi and Po, the cohesive energy is too high.", "A label such as Ti1 counts that element's sites, in the structure's order.", "Our list of phases has no other structure of this formula, so none was compared.", "With spin–orbit coupling a gap in r²SCAN is usually too narrow, so it needn't be nearer the real one than the gap without."], "caution": "Some of these results are doubtful; see the notes after them.", "values": {"formation_energy_eV_per_atom": -0.733, "energy_above_hull_meV_per_atom": 69, "cohesive_energy_eV_per_atom": 5.53, "band_gap_eV": 0.84, "gap_is_direct": true, "least_direct_gap_eV": 0.84, "density_g_per_cm3": 11.23, "volume_Å3_per_atom": 18.83, "magnetic_order": "none", "formation_energy_with_spin_orbit_eV_per_atom": -0.697, "band_gap_with_spin_orbit_eV": 0.72, "least_direct_gap_with_spin_orbit_eV": 0.72, "dimensions_of_bonding": 3, "is_polar": true, "nearest_neighbours_Å": {"Ti–Ir": 2.48, "Ir–As": 2.52, "Ir–Bi": 2.66}, "neighbours": {"Ti1": "4 Ir (1 at 2.59, 2 at 2.60 and 1 at 2.73 Å), 2 As at 2.99 Å and 4 Bi (1 at 3.06, 1 at 3.09 and 2 at 3.15 Å)", "Ti2": "4 Ir (2 at 2.52 and 2 at 2.59 Å), 5 As (1 at 2.98, 2 at 3.00 and 2 at 3.02 Å) and 1 Bi at 3.10 Å", "Ti3": "4 Ir (2 at 2.56, 1 at 2.58 and 1 at 2.67 Å), 2 Bi at 3.00 and 3.05 Å and 4 As (2 at 3.03 and 2 at 3.05 Å)", "Ti4": "4 Ir (1 at 2.54, 2 at 2.64 and 1 at 2.81 Å), 3 As (1 at 2.96 and 2 at 3.01 Å) and 3 Bi (2 at 3.10 and 1 at 3.16 Å)", "Ti5": "4 Ir (2 at 2.59, 1 at 2.61 and 1 at 3.00 Å), 3 As (1 at 2.94 and 2 at 2.99 Å) and 3 Bi (1 at 3.07 and 2 at 3.11 Å)", "Ti6": "4 Ir (1 at 2.57, 2 at 2.71 and 1 at 2.73 Å), 4 Bi (2 at 3.00 and 2 at 3.08 Å) and 2 As at 3.06 and 3.11 Å", "Ti7": "4 Ir (1 at 2.65 and 3 at 2.67 Å), 1 As at 3.00 Å and 5 Bi (4 at 3.07 and 1 at 3.19 Å)", "Ti8": "4 Ir (1 at 2.48, 2 at 2.63 and 1 at 2.80 Å), 4 As (3 at 2.99 and 1 at 3.04 Å) and 2 Bi at 3.05 Å", "Ir1, Ir2 and Ir8": "4 Ti at 2.48 to 2.67 Å, 3 As at 2.55 to 2.62 Å and 1 Bi at 2.72 to 2.77 Å", "Ir3, Ir6 and Ir7": "4 Ti at 2.54 to 2.80 Å, 2 As at 2.54 to 2.56 Å and 2 Bi at 2.71 to 2.74 Å", "Ir4": "4 Bi (1 at 2.66, 1 at 2.67 and 2 at 2.68 Å) and 4 Ti (2 at 2.67, 1 at 2.73 and 1 at 2.81 Å)", "Ir5": "1 As at 2.52 Å, 4 Ti (1 at 2.57, 2 at 2.60 and 1 at 3.00 Å) and 3 Bi (2 at 2.70 and 1 at 2.72 Å)", "Bi1, Bi2, Bi3 and Bi4": "4 Ir at 2.66 to 2.77 Å and 6 Ti at 3.00 to 3.19 Å", "As1, As2, As3 and As4": "4 Ir at 2.52 to 2.62 Å and 6 Ti at 2.94 to 3.11 Å"}, "lowest_mixture_of_other_formulas": [{"formula": "TiIrAs", "space_group": "F-43m", "share_of_atoms": 0.5, "formation_energy_eV_per_atom": -0.967, "structure_is_by_analogy": true}, {"formula": "TiIr", "space_group": "Cmmm", "share_of_atoms": 0.333, "formation_energy_eV_per_atom": -0.957, "structure_is_from": "OQMD"}, {"formula": "Bi", "share_of_atoms": 0.167}], "energy_above_that_mixture_meV_per_atom": 69}, "structure": {"cell": {"a": 10.539, "b": 4.289, "c": 10.606, "beta": 109.55}, "sites": [["Ti", "1a", 0, 0, 0], ["Ti", "1a", 0.2403, 0, 0.7553], ["Ti", "1a", 0.489, 0, 0.5099], ["Ti", "1a", 0.748, 0, 0.2739], ["Ti", "1b", 0.1194, 0.5, 0.3985], ["Ti", "1b", 0.3729, 0.5, 0.1353], ["Ti", "1b", 0.6128, 0.5, 0.8787], ["Ti", "1b", 0.8736, 0.5, 0.635], ["Ir", "1a", 0.0018, 0, 0.7563], ["Ir", "1a", 0.238, 0, 0.5174], ["Ir", "1a", 0.5071, 0, 0.2729], ["Ir", "1a", 0.7437, 0, 0.0078], ["Ir", "1b", 0.1239, 0.5, 0.1172], ["Ir", "1b", 0.3595, 0.5, 0.8732], ["Ir", "1b", 0.604, 0.5, 0.6242], ["Ir", "1b", 0.8728, 0.5, 0.4009], ["Bi", "1a", 0.2441, 0, 0.2622], ["Bi", "1a", 0.4926, 0, 0.0118], ["Bi", "1a", 0.7433, 0, 0.7555], ["Bi", "1b", 0.8746, 0.5, 0.1407], ["As", "1a", 0.9938, 0, 0.5134], ["As", "1b", 0.1202, 0.5, 0.8783], ["As", "1b", 0.3651, 0.5, 0.6342], ["As", "1b", 0.6203, 0.5, 0.39]], "relaxed_in": "r²SCAN", "before_relaxation": {"source": "a calculated one from the Open Quantum Materials Database", "space_group": "Pm", "cell": {"a": 10.595, "b": 4.31, "c": 10.672, "beta": 109.55}, "sites": [["Ti", "1a", 0, 0, 0], ["Ti", "1a", 0.2406, 0, 0.7558], ["Ti", "1a", 0.489, 0, 0.5102], ["Ti", "1a", 0.7481, 0, 0.2748], ["Ti", "1b", 0.1196, 0.5, 0.3997], ["Ti", "1b", 0.3729, 0.5, 0.1359], ["Ti", "1b", 0.6126, 0.5, 0.8786], ["Ti", "1b", 0.8742, 0.5, 0.6355], ["Ir", "1a", 0.0023, 0, 0.7565], ["Ir", "1a", 0.2382, 0, 0.5184], ["Ir", "1a", 0.5072, 0, 0.2737], ["Ir", "1a", 0.7434, 0, 0.0075], ["Ir", "1b", 0.1238, 0.5, 0.1169], ["Ir", "1b", 0.3592, 0.5, 0.8732], ["Ir", "1b", 0.6039, 0.5, 0.624], ["Ir", "1b", 0.873, 0.5, 0.4019], ["Bi", "1a", 0.2437, 0, 0.2629], ["Bi", "1a", 0.4926, 0, 0.0127], ["Bi", "1a", 0.7435, 0, 0.7557], ["Bi", "1b", 0.8747, 0.5, 0.1415], ["As", "1a", 0.994, 0, 0.5138], ["As", "1b", 0.1202, 0.5, 0.8784], ["As", "1b", 0.3652, 0.5, 0.6346], ["As", "1b", 0.6205, 0.5, 0.3904]]}}, "notes_on_the_results": {"notes": ["Through its 1 to 5 As, each Ti shares faces with 0 to 2 Ir, edges with 0 to 8 Ti and 0 to 4 Ir, and corners with 5 to 12 Ti (Ti–As–Ti 89 to 180°) and 4 to 10 Ir. Through their 1 to 3 As, Ir1 to Ir3 and Ir5 to Ir8 each share a face with 0 to 1 Ti, edges with 0 to 3 Ti, and corners with 6 to 9 Ti and 3 to 9 Ir (Ir–As–Ir 107 to 114°). That count leaves out Bi.", "The formation energy is relative to ω-Ti (lower in r²SCAN than its usual form), fcc Ir, rhombohedral Bi and black As (not its usual form).", "No moments survive from a start with parallel spins.", "The band gap is direct, at Γ.", "Spin–orbit coupling changes the gap by at most a third, and on average narrows the direct gaps by under a third of the least one, so the bands are taken not to be inverted by it. Its band edges weren't searched for again with spin–orbit coupling, so its gap with that may be too wide.", "Spin–orbit coupling narrows the gap in r²SCAN little, if at all. In our tests on such compounds of Pb, Bi or Po, that gap was typically 20 to 30% narrower than HSE06's, which may itself be too wide."]}, "run_times": {"relaxation_and_ground_state": ["The learned potential PET-MAD, first guess at the structure, which DFT may not use (24 atoms): 10 s on 4 vCPUs (Intel Xeon).", "r²SCAN single point, 3 runs (24 atoms): from 16 s (24 k-points, spin-polarised) to 31 s (84 k-points) on 16 vCPUs, summing to 72 s.", "r²SCAN single point (24 atoms, 24 k-points): 90 s on 4 vCPUs (Intel Xeon).", "r²SCAN relaxation (24 atoms, 48 k-points, 5 steps): 26 s on 16 vCPUs (AMD EPYC).", "r²SCAN single point with band energies, 2 runs (24 atoms, 63 k-points): 35 s (bands at 116 k-points) and 41 s (bands at 5 k-points) on 16 vCPUs.", "r²SCAN+SOC single point with band energies (24 atoms, 24 k-points, bands at 12 k-points): 76 s on 16 vCPUs (Intel Xeon).", "Together these used 73 vCPU-minutes."]}}